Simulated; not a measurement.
{"series": "Li on W's site in different crystals", "what_changes": "the host, in order of its band gap", "about": "These values are gathered from the members' own records, and the series may have further members that aren't given here. A pair of members is compared in the methods that have both. The methods disagree on it if two put it in opposite orders, each by more than any stated margin, and it's otherwise too close to tell if one is within that margin. Signs are counted likewise. A percentage is null where the mean size is within the margin. Agreement between methods doesn't show that they're right.", "quantities": [{"quantity": "the acceptor level, at which it turns negative, in eV above the valence-band top", "methods_and_checks": ["Each member is one guest atom in a supercell at one k-point, corrected for the cell's size, and usually by a larger cell in r²SCAN, which in narrow gaps has four. With VASP its structures were searched for in PBEsol and relaxed in r²SCAN, with rVV10 where that is named. The hybrids HSE06 and DD-RSH-CAM, in our DFT code, start mainly from those and from each other's, and r²SCAN's levels are set against HSE06's band edges, so the three aren't independent. Spin–orbit coupling is left out. Where an element has several sites, members may be on different ones. A value that isn't settled is left out, and the members' own records have further doubts. On 104 measured levels r²SCAN was 14% of the gap off on average, which passed our mark. It missed on 3d metals on a site and in Ge. On 105 measured levels HSE06 was 13% of the gap off on average, which passed our mark. It missed on 3d metals on a site, on interstitials and in Ge. On 98 measured levels DD-RSH-CAM was 16% of the gap off on average, which passed our mark. It missed on 3d metals on a site, on interstitials, in Ge, on single acceptors, on interstitial hydrogen and on 3d metals. The tests of the method as it's run here weren't blind: the calculation, and our rules for which values count, were refined after results on those cases had been seen, though nothing was fitted to them. In earlier blind tests against measurement, all three passed our mark on hydrogen and missed it on single donors, and r²SCAN passed it on 3d metals and missed it on single acceptors. A level in the gap is never negative, so the tally of signs says nothing here."], "members": [{"member": "WSe2 (P6_3/mmc)", "r²SCAN+rVV10": 0.5, "HSE06": 0.45, "DD-RSH-CAM": 0.48}, {"member": "WS2 (P6_3/mmc)", "r²SCAN+rVV10": 0.3, "HSE06": 0.15, "DD-RSH-CAM": 0.21}], "agreement": {"margin": 0.05, "all methods": {"on_each_member's_sign": {"agree": 2, "disagree": 0}, "on_each_pair's_order": {"agree": 1, "disagree": 0}}, "HSE06 against r²SCAN+rVV10": {"on_each_member's_sign": {"agree": 2, "disagree": 0}, "on_each_pair's_order": {"agree": 1, "disagree": 0}, "mean_difference": -0.1, "mean_absolute_difference_as_percent_of_the_mean_size": 25.0, "mean_absolute_difference_in_changes_between_members_as_percent_of_their_mean_size": 50.0}, "DD-RSH-CAM against r²SCAN+rVV10": {"on_each_member's_sign": {"agree": 2, "disagree": 0}, "on_each_pair's_order": {"agree": 1, "disagree": 0}, "mean_difference": -0.055, "mean_absolute_difference_as_percent_of_the_mean_size": 13.8, "mean_absolute_difference_in_changes_between_members_as_percent_of_their_mean_size": 35.0}}}, {"quantity": "formation energy from the elements at 0 K, with the Fermi level in mid-gap, in eV", "methods_and_checks": ["The guest comes from its element at 0 K, and any atom that it replaces returns to its own, so no compound limits their chemical potentials. The Fermi level is in the middle of HSE06's gap, and each method has its own lowest charge there. The elements have r²SCAN's structures and magnetic orders in each method, but for weak moments and moves worth under 0.05 eV, and any change that r²SCAN found in a larger supercell is added in each. Unless it's noted otherwise, the r²SCAN and rev-vdW-DF2 values are VASP's, shifted by our DFT code's difference from it on single points in r²SCAN. The HSE06 value comes from the same code and supercells as its levels, with no dispersion forces. The rev-vdW-DF2 value comes from single points in VASP on r²SCAN's structures and spins, at each charge within 0.5 eV of the lowest in r²SCAN. HSE06's and rev-vdW-DF2's formation energies haven't been checked against measurements."], "members": [{"member": "WSe2 (P6_3/mmc)", "note": "HSE06's value rests on elemental W, and a hybrid is poorly suited to a metal with partly filled d bands.", "r²SCAN+rVV10": 2.76, "HSE06": 3.14, "rev-vdW-DF2": 2.65}, {"member": "WS2 (P6_3/mmc)", "note": "The charge in mid-gap is −1 in r²SCAN+rVV10, −2 in HSE06, −1 in rev-vdW-DF2. HSE06's value rests on elemental W, and a hybrid is poorly suited to a metal with partly filled d bands.", "r²SCAN+rVV10": 3.53, "HSE06": 3.86, "rev-vdW-DF2": 3.44}], "agreement": {"margin": 0.1, "all methods": {"on_each_member's_sign": {"agree": 2, "disagree": 0}, "on_each_pair's_order": {"agree": 1, "disagree": 0}}, "HSE06 against r²SCAN+rVV10": {"on_each_member's_sign": {"agree": 2, "disagree": 0}, "on_each_pair's_order": {"agree": 1, "disagree": 0}, "mean_difference": 0.355, "mean_absolute_difference_as_percent_of_the_mean_size": 11.3, "mean_absolute_difference_in_changes_between_members_as_percent_of_their_mean_size": 6.5}, "rev-vdW-DF2 against r²SCAN+rVV10": {"on_each_member's_sign": {"agree": 2, "disagree": 0}, "on_each_pair's_order": {"agree": 1, "disagree": 0}, "mean_difference": -0.1, "mean_absolute_difference_as_percent_of_the_mean_size": 3.2, "mean_absolute_difference_in_changes_between_members_as_percent_of_their_mean_size": 2.6}}}]}